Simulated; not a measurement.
{"film": "amorphous Ga–Zn oxide (Ga:Zn = 1:5)", "defect": "one added H", "method": "Plane-wave PAW DFT in VASP 6.6.1, with the potentials In_d, Ga_d_GW, Zn, O and H, at 450 eV, in a periodic amorphous cell of about 72 metal atoms, made self-consistent at the one k-point (¼, ¼, ¼). Each run begins with a rough one in PBEsol, which in a charged cell gives a BRMIX warning, as it starts from neutral atoms. Every run is a single point at a structure that r²SCAN relaxed in our DFT code, in a cell that a learned potential had quenched. A defect's structure is a minimum from a search about one site. It needn't be the lowest there, nor its charge the stable one. The cell has one defect for about 100 O, and a uniform background cancels any charge. Its O are matched to the perfect film's by the least movement, which also names any vacant site, and a distance from the defect is from the nearest of that site and its H. r²SCAN and LAK are meta-GGAs, and HSE06 is a screened hybrid. A shift is a core electron's binding energy, as XPS sees it, less its element's mean in the perfect cell. An initial-state shift has no hole, and is that of the depth of r²SCAN's 1s level, for the metals too. A shift with the hole comes from the cost in total energy of taking an electron from one atom's O 1s, In 3d, Ga 2p or Zn 2p shell and out of the cell, while the valence electrons relax, without spin, and the atoms and the other core electrons are held. That cost less the 1s level's depth is set against its mean over eight O, or two atoms of that metal, drawn at random from the perfect cell, and the difference is added to the initial-state shift. A defect's cell is aligned with the perfect one on the levels of the half of the atoms that lie furthest from the defect. The atoms described are any hydroxyl's O, the nearest metal to any H on metal and, where electrons are trapped, the nearby metal or pair of metals whose spheres gain most s electrons in r²SCAN. Beside an H, those must also match the metals that hold the electrons in our DFT code. If that leaves no O or no metal, the most changed one is added, which is that within 4 Å whose 1s level the defect moves most, up or down. In, Ga and Zn count as bonded to O within 2.65, 2.35 and 2.5 Å, and to H within 2.45, 2.2 and 2.25, and H to O within 1.3.", "film's_making": "The film is modelled by 7 cubic, periodic and stoichiometric cells of 150 atoms, with no surface and no hydrogen of their own. A learned potential cooled each from a melt, at 30 K/ps from 1,900 to 700 K, at no pressure. Most compositions were cooled more slowly, but those like this one then tend to crystallise. 1 more of this film's cells was dropped for beginning to crystallise. r²SCAN relaxed the cells to zero pressure, though a cube keeps a shear stress of about 1 GPa, and aged them: it put a vacancy (neutral, and +2) or a proton at each O, or a hydride beside each metal atom, relaxed, undid that and relaxed again, and kept any form that was over 0.04 eV lower with no O–O or metal–metal bond. A wider search can still find lower ones. A sputtered or ALD film isn't made so, and its structure may differ.", "known_errors": "An initial-state shift can have the wrong sign beside a defect: in our first 450 or so defects, r²SCAN's hole added 0.4 to 1.0 eV at a hydroxyl, and took 0.3 to 1.0 eV from a metal with trapped electrons, 0.2 ± 0.1 from a hydride's metal and 0.1 ± 0.2 from an O beside a vacancy. Beside a charged defect that was alone, with no free carriers, the shifts would be roughly 0.2 eV higher for each positive charge and lower for each negative one, which can be 100% of them, and that isn't added. The few drawn atoms leave the zero of the shifts with a hole unsure by about 0.04 eV, or 8% of a shift of 0.5 eV. In five defects' cells, a cutoff of 600 eV or four k-points moved r²SCAN's shifts by at most 0.01 eV, or 2% of their mean size. Between gases, such shifts were within about 5% of those of PySCF with all electrons, though each metal had only two or three gases. No larger cell was tried, and no second code has repeated a film.", "lab_check": "Against hydroxyls' measured O 1s shifts in eight crystalline hydroxides and oxyhydroxides, r²SCAN's were 14% (0.16 eV) off on average, mostly too small, which passes our bar of 25%. LAK's and HSE06's were 12% off. In amorphous InGaZnO₄, ZnGa₂O₄ and ZnAl₂O₄, seven separations of O 1s from a metal's line, less the same in that metal's own oxide, were 92% (0.23 eV) off in r²SCAN, which misses that bar, though the sources themselves scatter by 0.1 to 0.3 eV. The shifts of metal–metal bonds in GaSe and InSe had the right sign and were 33% too small, but are too few for a test. No shift at a vacancy or a hydride was checked.", "series": "XPS shifts: added H atoms in amorphous Ga–Zn oxide (Ga:Zn = 1:5)", "cell": {"name": "cell 6, site 72", "atoms_with_no_defect": "Ga12 Zn60 O78", "side_Å": 12.24, "film's_density_g/cm³": 5.27}, "charge": "+1", "hydrogen_is": "a hydroxyl", "atoms_within_4_Å_of_the_defect_or_described_below,_by_their_numbers_in_this_cell,_xyz_in_Å": "H 150: 0.00 0.00 0.00; O 145: -0.02 0.95 0.26; O 131: -0.32 -1.83 -0.33; Zn 23: -1.49 1.22 1.51; Zn 31: 1.72 1.89 -0.06; Zn 22: -2.16 -1.95 -0.95; Ga 6: -0.35 -2.84 1.20; Zn 48: -1.81 1.17 -2.26; Zn 55: 1.09 -2.69 -1.43; O 86: -0.07 0.91 -3.19; O 72: 2.97 -1.52 0.49; O 148: 0.96 -2.25 2.35; O 121: -2.92 -0.30 -1.72; Zn 68: 2.52 -0.84 2.27; O 96: -1.92 -0.10 2.98; O 107: 3.34 0.99 -0.72; Zn 34: -0.20 -0.98 3.46; O 98: 2.26 -1.48 -2.46; Ga 8: 3.41 -0.79 -1.12; O 142: 1.35 0.19 3.45; O 143: -1.31 3.12 -1.67; O 89: 2.26 2.52 1.68; Zn 19: 0.95 2.05 3.05; O 77: -3.36 1.62 1.06; O 128: -1.00 2.41 3.03", "about_this_form": ["A wider search in r²SCAN has since found a lower form at this site and charge."], "atoms": [{"line": "O 1s of atom 145", "is": "a hydroxyl's O", "neighbours_(and_how_many_O_each_metal_has)": "Zn at 1.95 Å (4 O), Zn at 2.00 Å (4 O); H at 0.983 Å", "from_the_defect_Å": 0.98, "in_the_perfect_film": "Zn at 1.89 Å (4 O), Zn at 1.91 Å (4 O), Zn at 1.92 Å (4 O)", "moved_from_there_Å": 0.34, "initial-state_shift_in_r²SCAN_eV": 0.6, "of_which_the_change_from_the_perfect_film_eV": 1.01, "shift_with_the_hole_eV": {"r²SCAN": 1.34, "LAK": 1.5, "HSE06": 1.37}}, {"line": "Zn 2p of atom 23", "is": "the most changed metal within 4 Å", "neighbours": "O at 1.95, 1.97, 1.99 and 2.02 Å; nearest metal Zn at 2.90 Å", "from_the_defect_Å": 2.44, "in_the_perfect_film": "O at 1.89, 2.00, 2.00 and 2.03 Å; nearest metal Zn at 2.91 Å", "moved_from_there_Å": 0.07, "initial-state_shift_in_r²SCAN_eV": 0.23, "of_which_the_change_from_the_perfect_film_eV": 0.26, "shift_with_the_hole_eV": {"r²SCAN": 0.25, "LAK": 0.28, "HSE06": 0.27}}], "other_atoms_within_4_Å": {"columns": "the atom (and its neighbours), its distance from the defect in Å, its initial-state shift in r²SCAN, and the change in that from the perfect film, in eV", "rows": ["O 131 (GaZn2) 1.89 0.18 0.38", "Zn 31 (4 O) 2.56 0.08 0.25", "Zn 22 (4 O) 3.06 0.00 0.12", "Ga 6 (4 O) 3.10 0.07 0.15", "Zn 48 (4 O) 3.13 0.29 0.24", "Zn 55 (4 O) 3.24 -0.28 0.12", "O 86 (Zn4) 3.32 0.10 -0.01", "O 72 (Ga2Zn) 3.37 -0.17 0.01", "O 148 (GaZn3) 3.39 -0.05 0.03", "O 121 (Zn4) 3.40 0.48 0.12", "Zn 68 (4 O) 3.49 0.03 0.00", "O 96 (GaZn3) 3.54 0.38 0.05", "O 107 (GaZn3) 3.56 0.15 0.01", "Zn 34 (4 O) 3.60 -0.11 0.04", "O 98 (GaZn3) 3.65 0.53 0.05", "Ga 8 (4 O) 3.68 -0.22 0.00", "O 142 (Zn4) 3.71 -0.01 0.01", "O 143 (GaZn3) 3.78 0.54 0.13", "O 89 (Zn4) 3.78 0.03 0.05", "Zn 19 (4 O) 3.80 -0.11 -0.02", "O 77 (Zn4) 3.88 0.38 0.11", "O 128 (Zn4) 4.00 0.05 0.12"]}, "initial-state_shifts_in_r²SCAN_of_the_cell's_77_O_other_than_a_hydroxyl's": {"mean_change_from_the_perfect_film_of_the_13_within_4_Å_eV": 0.08, "greatest_eV": {"here": 0.96, "at_the_same_sites_in_the_perfect_film": 0.97}, "number_over_+0.8_eV": {"here": 1, "at_the_same_sites_in_the_perfect_film": 1}}, "rough_addition_to_the_shifts_beside_the_defect_if_it_were_alone,_with_no_background_or_free_carriers,_as_a_point_charge_in_the_film's_calculated_static_permittivity_eV": 0.25, "mean_seconds_for_one_hole_on_16_vCPUs,_with_the_last_two_starting_from_r²SCAN's_orbitals": {"the start in PBEsol": 184, "r²SCAN": 228, "LAK": 410, "HSE06": 2032}, "run_times": ["r²SCAN ground state, with core levels and field gradients, in VASP, 2 runs (150 to 151 atoms): 438 to 452 s each on 16 vCPUs (AMD EPYC).", "single points with a core hole in r²SCAN, then LAK, then HSE06, in VASP, 2 runs (151 atoms): 2,794 to 2,915 s each on 16 vCPUs (AMD EPYC).", "LAK ground state, with core levels and field gradients, in VASP (151 atoms): 404 s on 16 vCPUs (Intel Xeon).", "HSE06 ground state, with core levels and field gradients, in VASP (151 atoms): 2,361 s on 16 vCPUs (AMD EPYC)."]}